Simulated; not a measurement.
{"formula": "LaSc7", "space_group": "Fm-3m", "property": "altermagnetism and spin splitting", "method": {"name": "r²SCAN", "program": "dft", "known_error": "Its classing of a given order agreed with a second analysis for all 137 antiferromagnets in our tests, so it is as sure as the calculated order and structure."}, "caution": "The crystal's structure or ground state is in some doubt; see the notes after the results.", "values": {"is_altermagnet": false, "largest_spin_moment_within_a_sphere_μB": 0.49}, "structure": {"cell": {"a": 9.43}, "sites": [["La", "4a", 0, 0, 0], ["Sc", "4b", 0.5, 0.5, 0.5], ["Sc", "24d", 0, 0.25, 0.25]], "relaxed_in": "r²SCAN", "starting_structure": "a calculated one from the Alexandria database"}, "ground_state": {"method": "r²SCAN", "program": "dft", "energy_above_hull_meV_per_atom": 101, "magnetic_order": "antiferromagnetic"}, "notes_on_the_results": {"notes": ["In the calculated order, spins are parallel out to 3.33 Å, and opposed in 1/3 of the Sc2–Sc2 pairs at 4.71 Å and in all of the Sc1–Sc2 pairs at 5.77 Å. An element's sites are numbered as they come in the structure. The real crystal's pattern can be another.", "It isn't an altermagnet, since a translation takes one spin's atoms to the other's, which makes the two spins' bands the same at every k-point. None of the orders that were searched is one.", "The remaining notes are on the crystal's structure and ground state.", "DFT often gives a metal weak moments that the real one lacks, so this one's may not be real.", "In its magnetic order, a distortion strains the crystal by up to 1.3%, which is averaged out in the structure that is given."]}}